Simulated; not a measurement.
{"formula": "Bi2S6O21", "space_group": "P-1", "property": "point defect", "of": {"defect": "O vacancy", "site": ["O", "2i", 0.2256, 0.703, 0.0254]}, "method": {"name": "HSE06 supercell at one k-point, with the atoms relaxed from where r²SCAN left them after a search in PBEsol, and corrected for its size, with r²SCAN's changes of energy in a larger supercell of 232 atoms", "program": "VASP 6.6.1, with our DFT code for the band gap and the permittivities, and pydefect 0.10.1 for the correction", "known_error": "Seven anion vacancies' levels were 0.5 eV from measured ones on average; those tests had no larger supercell and no relaxation in the hybrid."}, "notes": ["Only the nearest neighbours are listed, so longer bonds may be left out. An element's sites are numbered in the order in which the structure lists them.", "The remaining notes are on the crystal's structure and ground state.", "With spin–orbit coupling a gap in r²SCAN is usually too narrow, so it needn't be nearer the real one than the gap without."], "caution": "Some of these results are doubtful; see the notes after them.", "structure": {"cell": {"a": 6.623, "b": 10.239, "c": 11.66, "alpha": 90.78, "beta": 96.42, "gamma": 94.46}, "sites": [["Bi", "2i", 0.0821, 0.0927, 0.2639], ["Bi", "2i", 0.3326, 0.4138, 0.7196], ["S", "2i", 0.0812, 0.8112, 0.4512], ["S", "2i", 0.1413, 0.445, 0.2375], ["S", "2i", 0.172, 0.1672, 0.9297], ["S", "2i", 0.2023, 0.6686, 0.9063], ["S", "2i", 0.4268, 0.0694, 0.7733], ["S", "2i", 0.4586, 0.7022, 0.5398], ["O", "2i", 0.0028, 0.9106, 0.1304], ["O", "2i", 0.0054, 0.5087, 0.6904], ["O", "2i", 0.0236, 0.422, 0.1108], ["O", "2i", 0.0314, 0.8035, 0.569], ["O", "2i", 0.0747, 0.2476, 0.6344], ["O", "2i", 0.16, 0.9409, 0.42], ["O", "2i", 0.1761, 0.7761, 0.8259], ["O", "2i", 0.1834, 0.1666, 0.0529], ["O", "2i", 0.206, 0.2969, 0.8826], ["O", "2i", 0.2148, 0.3203, 0.2734], ["O", "2i", 0.2256, 0.703, 0.0254], ["O", "2i", 0.2433, 0.0081, 0.707], ["O", "2i", 0.2609, 0.7162, 0.442], ["O", "2i", 0.306, 0.5423, 0.2217], ["O", "2i", 0.3455, 0.5789, 0.8708], ["O", "2i", 0.3702, 0.0881, 0.9049], ["O", "2i", 0.3736, 0.6258, 0.6294], ["O", "2i", 0.4087, 0.0141, 0.2096], ["O", "2i", 0.4178, 0.3733, 0.5282], ["O", "2i", 0.4577, 0.1683, 0.426], ["O", "2i", 0.4846, 0.1992, 0.7338]], "relaxed_in": "r²SCAN", "starting_structure": "a calculated one from the Materials Project"}, "values": {"host_band_gap_eV": 6.01, "stable_charges": [2, 0, -1, -2], "further_charges_may_be_stable": true, "transition_levels": [{"charges": "+2/0", "above_valence_band_eV": 1.44, "below_conduction_band_eV": 4.57}, {"charges": "0/-1", "above_valence_band_eV": 4.02, "below_conduction_band_eV": 1.99}, {"charges": "-1/-2", "above_valence_band_eV": 5.04, "below_conduction_band_eV": 0.97}], "capture_of_a_carrier": {"charge_before": -1, "captures": "hole", "zero_phonon_line_eV": 4.02, "relaxation_energy_eV": 2.03, "mean_phonon_energy_meV": 74, "huang_rhys_factor": null, "classical_barrier_to_nonradiative_capture_eV": 0.49, "emission_peak_if_radiative_eV": 1.99, "emission_width_at_300_K_eV": 0.96}}, "ground_state": {"method": "r²SCAN", "program": "our DFT code", "energy_above_hull_meV_per_atom": 0, "magnetic_order": "none"}, "notes_on_the_results": {"notes": ["Charges from +2 to −2 were calculated, in a supercell of 116 atoms whose images lie 11.8 Å apart. There, at one mean-value k-point, away from Γ, VASP relaxed about 50 defect structures with PBEsol, and then, with r²SCAN, the best at each charge that the defect held. A relaxation stops, often at its first step in the second functional, once it is predicted to gain under 4 meV more in the first or 8 meV in the second, and that gain is counted. One that runs out of steps may have up to 50 meV left. The size correction (after Kumagai and Oba) uses a static permittivity of 9.9 to 17.2 by axis. Each of three sites of O had its own search through the charges. The numbers here are for the site O11, on which the defect costs least in r²SCAN, to within 0.1 eV, in mid-gap. Of the 21 sites that O has, only three were calculated.", "VASP then relaxed the perfect cell and six of the defect's structures in HSE06, on the same lattice. The perfect cell's atoms moved by up to 0.06 Å, which gained 0.42 eV, and the defect's structures were given the same moves beforehand. The valence-band top is the perfect cell's highest level, moved by r²SCAN's step from its k-point to the true top. The gap of 6.01 eV is HSE06's by our DFT code on r²SCAN's structure, plus the 0.06 eV by which relaxing widened it at the cell's k-point. These values leave out spin–orbit coupling, which narrows the ground state's gap by 1.14 eV.", "With r²SCAN, VASP also relaxed the states that are stable or nearly so in a larger supercell, of 232 atoms whose images lie 15.4 Å apart, and corrected them likewise. That changed their energies by −0.13 eV at +2, +0.01 eV at +1, 0.00 eV at 0, +0.01 eV at −1 and +0.10 eV at −2. HSE06 wasn't run in that cell, and its energies at those charges are given the same changes.", "As the Fermi level rises through the gap, the defect's charge goes from +2 to 0, then −1, then −2. (+2/0) lies 1.44 eV above the valence-band top and 4.57 eV below the conduction-band bottom. It takes more than one electron at once (negative U), and there the charge +1 lies 0.24 eV higher. (0/−1) lies 4.02 eV above the valence-band top and 1.99 eV below the conduction-band bottom. (−1/−2) lies 5.04 eV above the valence-band top and 0.97 eV below the conduction-band bottom.", "Counting from the valence-band top, the study from r²SCAN's energies, in HSE06's gap of 5.95 eV on r²SCAN's structure, has (+2/0) at 1.40 eV; (0/−1) at 3.90 eV; (−1/−2) at 5.05 eV.", "At a charge of +2, one S atom nearby moves 1.5 Å away from the site, and then has 4 O at 1.40 to 1.65 Å. At a charge of 0, its nearest S (at first 1.41 Å away) moves about 0.15 Å inwards. At a charge of −1, with one unpaired electron and 55% of the atoms' spin on one S, its nearest S (at first 1.41 Å away) moves about 0.15 Å inwards. At a charge of −2, its nearest S (at first 1.41 Å away) moves about 0.35 Å inwards.", "The defect's own relaxation in HSE06 gained 0.11 eV at +2, 0.02 eV at +1, 0.01 eV at 0, 0.02 eV at −1 and 0.04 eV at −2.", "At a charge of −1 the defect can capture a hole from the valence-band top, which frees 4.02 eV. The atoms then move, by 6.6 amu^½ Å in mass-weighted distance, and give 2.03 eV to phonons, so the emission peaks at 1.99 eV. Of that relaxation, 0.43 eV is the correction for the cell's size, mostly for the ions' polarisation beyond it. The motion and its forces are only those within the cell. By the forces that set off that motion, the phonons' mean energy is 74 meV, and so the Huang–Rhys factor is 27. That makes the band 0.91 eV wide at half its height in the cold, and 0.96 eV at 300 K. The two states' parabolas cross 0.49 eV up, which is the classical barrier to capture without light. Any error in HSE06's gap passes into these energies. Stiff modes rule the phonons' mean energy, and far softer ones the atoms' motion, so that Huang–Rhys factor can't be trusted. In our one test, HSE06 put the emission of C in GaN 0.6 eV too low.", "Where this defect's charge is +2, an atom has left its site, or a carrier lies some way off, so the defect has no clear centre. The size correction's point charge is then put at whichever of several places, among the defect's parts, makes the correction largest. One point charge describes so extended a defect only roughly, so that energy and its levels are less sure.", "The levels on the other sites are only for information, and are from r²SCAN's energies in the first supercell, counted from HSE06's valence-band top. On O13 it costs 0.48 eV more in mid-gap, and has (+2/0) at 1.92 eV; (0/−2) at 3.63 eV. On O21 it costs 0.49 eV more in mid-gap, and has (+2/0) at 1.93 eV; (0/−1) at 4.07 eV; (−1/−2) at 4.41 eV. Another site is within 0.1 eV of the cheapest somewhere in the gap, and its donor, acceptor and deepest levels may differ from the reported site's by over 0.25 eV, so the real crystal may have both sites' levels.", "In the study in r²SCAN, the last hole at a charge of +2 is bound hardly more deeply, if at all, than one that traps itself in the perfect crystal, which gains 1.37 eV with its self-interaction avoided. So it may belong or pass to the host, and that charge may not be stable. In the study in r²SCAN, the last electron at a charge of −1 and −2 is bound hardly more deeply, if at all, than one that traps itself in the perfect crystal, which gains 2.13 eV with its self-interaction avoided. So it may belong or pass to the host, and those charges may not be stable. In such a compound of Bi, HSE06's gap may be too wide as well as too narrow, and the levels' depths err with it.", "At +2 the search also started with the cation that has lost its O bonded to another anion nearby. Where that left a charge with several likely forms, r²SCAN relaxed each, and chose among them. At +2 the hybrid was also run on a form or spin that lay a little higher, and took the lower by its own energies. A lower form that none of the starts leads to isn't ruled out.", "The remaining notes are on the crystal's structure and ground state.", "The ground state's band edges weren't searched for again with spin–orbit coupling, so its gap with that may be too wide.", "Without spin–orbit coupling, a wide gap in r²SCAN of an oxide of Bi is typically within about 10% of the measured edge of absorption."]}, "run_times": {"this_property": ["Our DFT code, r²SCAN single point, 2 runs (58 atoms): 15 s (16 k-points) and 37 s (60 k-points) on 16 vCPUs (AMD EPYC).", "Our DFT code, HSE06 single point with band energies (58 atoms, 8 k-points, bands at 4 k-points): 5.1 min on 32 vCPUs (AMD EPYC).", "Our DFT code, r²SCAN single point with band energies (58 atoms, 30 k-points, bands at 4 k-points): 27 s on 16 vCPUs (AMD EPYC).", "Our DFT code, r²SCAN DFPT Γ-point phonons, permittivity and Born charges with their ground state (58 atoms, 16 k-points, further k-points of its own for the field's response): 5.3 min on 16 vCPUs (AMD EPYC).", "pydefect, finite-size charge corrections, 69 runs: 2 to 5 s each on 4 vCPUs (AMD EPYC), summing to 3.5 min.", "Its runs, timed or not, include those on the perfect crystal, and the semilocal search for the defect's structures."]}}